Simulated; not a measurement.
{"formula": "Cd2ZnSe3", "space_group": "Imm2", "property": "point defect", "of": {"defect": "Se on Cd's site"}, "method": {"name": "HSE06 supercell at one k-point, with the atoms held where r²SCAN+rVV10 left them after a search in PBEsol, and corrected for its size", "program": "VASP 6.6.1, with our DFT code for the band gap and the permittivities, and pydefect 0.10.1 for the correction", "known_error": "This sort of defect wasn't checked systematically, but donors' levels deeper than 0.1 eV were 0.3 eV from measured ones on average, and anion vacancies' 0.5 eV."}, "notes": ["Charges from +4 to −2 were calculated, in a supercell of 48 atoms whose images lie 10.3 Å apart. There, at one mean-value k-point, away from Γ, VASP relaxed 27 defect structures with PBEsol, and then, with r²SCAN+rVV10, the best at each charge that the defect held. A relaxation stops, often at its first step in the second functional, once it is predicted to gain under 4 meV more in the first or 8 meV in the second, and that gain is counted. One that runs out of steps may have up to 50 meV left. The size correction (after Kumagai and Oba) uses a static permittivity of 9.7 to 9.9 by axis.", "Only the nearest neighbours are listed, so longer bonds may be left out.", "The remaining notes are on the crystal's structure and ground state.", "The gap in r²SCAN+rVV10 is typically 20 to 30% too narrow, by our tests."], "caution": "Some of these results are doubtful; see the notes after them.", "values": {"host_band_gap_eV": 1.71, "stable_charges": [2, 1, 0], "transition_levels": [{"charges": "+2/+1", "above_valence_band_eV": 0.08, "below_conduction_band_eV": 1.63}, {"charges": "+1/0", "above_valence_band_eV": 0.43, "below_conduction_band_eV": 1.28}]}, "structure": {"cell": {"a": 4.179, "b": 12.61, "c": 5.976}, "sites": [["Cd", "4d", 0, 0.3367, 0], ["Zn", "2a", 0, 0, 0.0014], ["Se", "2b", 0, 0.5, 0.7237], ["Se", "4d", 0, 0.1586, 0.7676]], "relaxed_in": "r²SCAN+rVV10", "starting_structure": "a calculated one from the Alexandria database"}, "ground_state": {"method": "r²SCAN+rVV10", "program": "our DFT code", "energy_above_hull_meV_per_atom": 8, "magnetic_order": "none"}, "notes_on_the_results": {"notes": ["VASP then ran HSE06 on five of the defect's structures and on the perfect cell, with the atoms held. Those are the states that were stable in r²SCAN or might become so, and the hybrid hasn't tested any other charge. The valence-band top is the perfect cell's highest level, moved by r²SCAN's step from its k-point to the true top, and the gap of 1.7 eV is HSE06's by our DFT code.", "As the Fermi level rises through the gap, the defect's charge goes from +2 to +1, then 0. (+2/+1) lies 0.08 eV above the valence-band top and 1.63 eV below the conduction-band bottom. (+1/0) lies 0.43 eV above the valence-band top and 1.28 eV below the conduction-band bottom. No negative state was found to be stable in the gap (though −2 misses by only 0.01 eV).", "Counting from the valence-band top, the study from r²SCAN+rVV10's energies, in the same gap, has (+2/+1) at 0.08 eV; (+1/0) at 0.44 eV; (0/−2) at 1.57 eV.", "At a charge of +2, it has 4 Se at 2.57 to 2.64 Å, where Cd had 4 Se at 2.64 Å. At a charge of +1, with one unpaired electron and 79% of the atoms' spin on two Se, it has 3 Se at 2.51 to 2.70 Å, where Cd had 4 Se at 2.64 Å (of which 1 Se is now 3.11 Å away), and lies 0.6 Å off the site. At a charge of 0, it has 3 Se at 2.51 to 2.73 Å, where Cd had 4 Se at 2.64 Å (of which 1 Se is now 3.40 Å away), and lies 0.9 Å off the site.", "That near the valence-band top, and at so high a charge, (+2/+1) may not lie in the gap at all, given the error of the correction for the cell's size."]}, "run_times": {"this_property": ["Our DFT code, r²SCAN single point, 2 runs (6 atoms): 7 s (64 k-points) and 7 s (243 k-points) on 4 vCPUs.", "Our DFT code, r²SCAN single point with band energies (6 atoms, 64 k-points, bands at 78 k-points): 6 s on 16 vCPUs (AMD EPYC).", "Our DFT code, r²SCAN single point with band energies, 2 runs (6 atoms, bands at 4 k-points): 8 s (64 k-points) and 11 s (135 k-points) on 4 vCPUs.", "Our DFT code, HSE06 single point (6 atoms, 135 k-points): 52 s on 16 vCPUs (AMD EPYC).", "Our DFT code, r²SCAN DFPT Γ-point phonons, permittivity and Born charges with their ground state (6 atoms, 144 k-points, 576-point k-mesh for the density and further k-points of its own for the field's response): 87 s on 16 vCPUs (AMD EPYC).", "pydefect, finite-size charge corrections, 29 runs: 2 to 4 s each on 4 vCPUs, summing to 73 s.", "Its runs, timed or not, include those on the perfect crystal, and the semilocal search for the defect's structures."]}}